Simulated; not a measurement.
{"formula": "FeNi8", "space_group": "I4/mmm", "property": "dilute substitutional solute", "of": {"solute": "Sb"}, "method": {"name": "r²SCAN supercell, relaxed in a fixed cell and corrected for its strain", "program": "dft", "known_error": "In pure non-magnetic metals, plain r²SCAN missed 22 measured heats of solution by 0.13 eV on average and up to 0.5, 32 changes of volume by 0.6 Å³ and up to 3.8, with transition metals' the worst, and 18 bindings with a vacancy by 0.07 eV and up to 0.2, and all three heats at saturation were 0.3 to 0.7 eV too high; no compound was checked; no magnet was checked in this functional."}, "notes": ["One atom of Sb took the place of one of Fe or Ni in a ferromagnetic supercell of 72 atoms that repeats every 10.2 Å, and the atoms were relaxed in the fixed cell. Each of three unlike sites was calculated.", "An element's sites are numbered in the order in which the structure lists them.", "The remaining notes are on the crystal's structure and ground state.", "r²SCAN can give a metal moments that are too large, or that the real one lacks, and can choose the wrong order."], "values": {"replaces": "Fe", "heat_of_solution_from_its_element_eV": 0.21, "chemical_potential_of_the_replaced_atom_for_that_heat_from_its_element_eV": -0.54, "heat_of_solution_at_saturation_eV": 0.72, "change_of_volume_Å3_per_solute_atom": 7.7}, "structure": {"cell": {"a": 7.401, "c": 3.489}, "sites": [["Fe", "2a", 0, 0, 0], ["Ni", "8h", 0.3339, 0.3339, 0], ["Ni", "8i", 0.3333, 0, 0]], "relaxed_in": "r²SCAN", "starting_structure": "a calculated one from the Alexandria database"}, "ground_state": {"method": "r²SCAN", "program": "dft", "energy_above_hull_meV_per_atom": 0, "magnetic_order": "ferromagnetic"}, "notes_on_the_results": {"notes": ["Its heat of solution on Fe is 0.21 eV, counted from rhombohedral Sb (space group R-3m). That is for the growth of the host that favours the solute most, with a chemical potential, counted from the element at 0 K, of −0.54 eV for Fe, in equilibrium with elemental Ni. The heat would be 0.47 eV on Ni2 and 0.60 eV on Ni1, in the growth that favours each. So those differences needn't be site preferences. The Sb prefers the site of Fe to that of Ni2 by 0.27 eV where the host is grown poorest in Fe, and the site of Fe to that of Ni2 by 0.23 eV where it is poorest in Ni. At saturation the heat on Fe is 0.72 eV, with chemical potentials, counted from the elements at 0 K, of −0.51 eV for Sb and −0.54 eV for Fe, in equilibrium with elemental Ni and solid NiSb from the Materials Project. The higher the heat at saturation, the less dissolves.", "With the Sb on Fe, relaxing moves the nearest atoms: 12 Ni by 0.07 Å outwards. The Sb stays on the site, and as nearest neighbours has 12 Ni at 2.53 Å. By the cell's stress and the host's bulk modulus, each atom of Sb would swell the crystal by 7.7 Å³, or 72% of a mean atom's volume. For the fixed cell's strain, 0.03 eV has been taken off its energy there. For a large misfit, larger cells changed the heats by up to 0.2 eV in our three tests, and may change them by more. The Sb has next to no moment. It changes the crystal's net moment by −4.55 μB.", "On Ni2 the Sb would change the volume by +9.6 Å³, and has 11 Ni at 2.51 to 2.55 Å and 1 Fe at 2.64 Å. On Ni1 it would change the volume by +9.7 Å³, and has 10 Ni at 2.51 to 2.55 Å and 2 Fe at 2.65 Å.", "No site between the atoms was calculated. Each cell was relaxed again after the Sb had been pushed 0.3 Å off its place, so that no symmetry could hold it. That gained no more than 0.02 eV. A lower form may still have been missed. Zero-point motion and the entropy of vibrations are left out."]}, "run_times": {"this_property": ["Choice of a supercell: 3 s on 16 vCPUs (AMD EPYC).", "r²SCAN single point (9 atoms, 1,536 k-points, spin-polarised): 30 s on 4 vCPUs (AMD EPYC 9R45).", "r²SCAN single point, 5 runs (spin-polarised): from 20 s (9 atoms, 1,536 k-points) to 12 min (72 atoms, 192 k-points) on 16 vCPUs (Intel Xeon), summing to 30 min.", "r²SCAN relaxation in a fixed cell, 9 runs (72 atoms, 3×3×3 k-mesh, spin-polarised): from 57 s (4 steps) to 19 min (5 steps) on 16 vCPUs, summing to 57 min.", "Together these used 23 vCPU-hours.", "Its runs, timed or not, include those on the perfect crystal, but not any shared ones behind its elements' energies and its competing phases."]}}